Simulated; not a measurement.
{"formula": "BaMg2Zr2O7", "space_group": "I4/mmm", "property": "band gap", "method": {"name": "HSE06, without phonons or spin–orbit coupling, but for the values that name the coupling", "program": "dft"}, "notes": ["Coordinates of k are in the reciprocal axes of the conventional cell."], "structure": {"cell": {"a": 4.188, "c": 17.601}, "sites": [["Ba", "2a", 0, 0, 0], ["Mg", "4d", 0, 0.5, 0.25], ["Zr", "4e", 0, 0, 0.382], ["O", "2b", 0, 0, 0.5], ["O", "4e", 0, 0, 0.2624], ["O", "8g", 0, 0.5, 0.1228]], "relaxed_in": "r²SCAN", "starting_structure": "a calculated one from the Alexandria database"}, "values": {"band_gap_eV": 4.69, "gap_type": "indirect", "valence_top_at": "zone-boundary point k = (0.5, 0.5, 0)", "conduction_bottom_at": "Γ", "least_direct_gap_eV": 5.23, "least_direct_gap_at": "Γ", "band_gap_with_spin_orbit_eV": 4.69}, "ground_state": {"method": "r²SCAN", "program": "dft", "energy_above_hull_meV_per_atom": 68, "band_gap_eV": 3.69, "magnetic_order": "none"}, "notes_on_the_results": {"notes": ["Spin–orbit coupling doesn't change the gap in r²SCAN on this structure, and so is taken not to change HSE06's."], "on_the_method": {"known_error": "In our tests on crystals other than halides to which it gave 4 to 6 eV, HSE06 missed 14 measured band gaps by 0.4 eV on average, nearly always too narrow, and 28 edges of absorption by as much, either way."}}, "run_times": {"this_property": ["HSE06 single point with band energies (12 atoms, 75 k-points, bands at 4 k-points): 18 s on 16 vCPUs (AMD EPYC).", "r²SCAN+SOC single point with band energies (12 atoms, 64 k-points, with a search for the band edges over many further k-points): 12 s on 16 vCPUs (AMD EPYC).", "Together these used 8.0 vCPU-minutes.", "Of these, the runs added for a study of the band edges with spin–orbit coupling (methods run: r²SCAN+SOC) used 3.2 vCPU-minutes.", "A calculation may also rest on runs that weren't added for it."]}}